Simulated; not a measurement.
{"formula": "NiRhZn2", "space_group": "P4/mmm", "property": "plasma frequency and Fermi velocity", "method": {"name": "r²SCAN", "program": "The DFT code and BoltzTraP2 26.3.1", "known_error": "In our tests on 28 metals, its plasma frequencies missed the measured ones by 13% in the median and were mostly too high, most of all in the magnets Fe and FeSn, at 1.7 and 2.6 times the measured."}, "notes": ["BoltzTraP2 interpolated the bands from 360 irreducible k-points. The sums over the Fermi surface are at 300 K, without spin–orbit coupling. The plasma frequency is Drude's, unscreened. All electrons are taken to have one mean free path λ, which isn't calculated. Correlations that make electrons heavier are left out."], "values": {"plasma_frequency_eV": 5.37, "rms_fermi_velocity_1e5_m_per_s": 6.93, "resistivity_times_mean_free_path_1e-16_ohm_m2": 13.0, "lowest_plasma_frequency_eV": 5.23, "highest_plasma_frequency_eV": 5.44, "resistivity_times_mean_free_path_along_best_axis_1e-16_ohm_m2": 12.3, "resistivity_times_mean_free_path_along_worst_axis_1e-16_ohm_m2": 14.6}, "structure": {"cell": {"a": 4.074, "c": 3.016}, "sites": [["Ni", "1a", 0, 0, 0], ["Rh", "1c", 0.5, 0.5, 0], ["Zn", "2e", 0, 0.5, 0.5]], "relaxed_in": "r²SCAN", "starting_structure": "a calculated one from the Open Quantum Materials Database"}, "ground_state": {"method": "r²SCAN", "program": "dft", "energy_above_hull_meV_per_atom": 0, "magnetic_order": "none"}, "notes_on_the_results": {"notes": ["The plasma frequency is 5.44 eV in the ab plane and 5.23 along c, with a root mean square of 5.37. On their own k-mesh, these sums have 0.29 states per eV and atom at the Fermi level.", "The resistivity times λ is 12.3 × 10⁻¹⁶ Ω m² in the ab plane and 14.6 along c, with a harmonic mean of 13.0."]}, "run_times": {"this_property": ["r²SCAN single point with band energies, 3 runs (4 atoms, 882 k-points): from 10 s (bands at 150 k-points) to 12 s (bands at 320 k-points) on 4 vCPUs (AMD EPYC), summing to 32 s.", "BoltzTraP2, band interpolation and Boltzmann transport, 2 runs (4 atoms, 5 bands): 10 s (360 irreducible k-points) and 11 s (150 irreducible k-points) on 4 vCPUs (Intel Xeon).", "Together these used 3.5 vCPU-minutes."]}}